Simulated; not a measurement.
{"formula": "Sr3GaGe3", "space_group": "C2/m", "property": "electric field gradients and quadrupole couplings", "method": {"name": "r²SCAN", "program": "dft", "known_error": "In our tests on 74 crystals, 83 quadrupole couplings of various elements lay typically 10% from the measured ones, and within 25% four times in five, though small ones can be far off."}, "notes": ["The gradients are for atoms at rest. Vzz is the tensor's principal value of largest size. A coupling is the size of eQVzz/h, for the isotope's tabulated quadrupole moment Q (Stone, IAEA, INDC(NDS)-0833, 2021). A site's number counts its element's sites in the structure's order."], "caution": "Some of these results are doubtful; see the notes after them.", "values": {"sites": {"Sr1": {"Vzz_1e21_V_per_m2": 3.35, "asymmetry": 0.42, "isotope": "87Sr", "quadrupole_coupling_size_MHz": 24.7, "highest_NQR_line_MHz": 4.05}, "Sr2": {"Vzz_1e21_V_per_m2": -2.17, "asymmetry": 0.91, "isotope": "87Sr", "quadrupole_coupling_size_MHz": 16.0, "highest_NQR_line_MHz": 2.48}, "Sr3": {"Vzz_1e21_V_per_m2": -3.66, "asymmetry": 0.33, "isotope": "87Sr", "quadrupole_coupling_size_MHz": 27.0, "highest_NQR_line_MHz": 4.45}, "Ga": {"Vzz_1e21_V_per_m2": 1.51, "asymmetry": 0.99, "isotope": "69Ga", "quadrupole_coupling_size_MHz": 6.24, "highest_NQR_line_MHz": 3.59}, "Ge1": {"Vzz_1e21_V_per_m2": 7.69, "asymmetry": 0.45, "isotope": "73Ge", "quadrupole_coupling_size_MHz": 36.5, "highest_NQR_line_MHz": 5.97}, "Ge2": {"Vzz_1e21_V_per_m2": -11.9, "asymmetry": 0.65, "isotope": "73Ge", "quadrupole_coupling_size_MHz": 56.3, "highest_NQR_line_MHz": 9.06}, "Ge3": {"Vzz_1e21_V_per_m2": -13.0, "asymmetry": 0.46, "isotope": "73Ge", "quadrupole_coupling_size_MHz": 61.5, "highest_NQR_line_MHz": 10.1}}}, "structure": {"cell": {"a": 11.684, "b": 4.677, "c": 14.597, "beta": 109.62}, "sites": [["Sr", "4i", 0.0195, 0, 0.3843], ["Sr", "4i", 0.105, 0, 0.9231], ["Sr", "4i", 0.2311, 0, 0.2281], ["Ga", "4i", 0.2802, 0, 0.6067], ["Ge", "4i", 0.3332, 0, 0.4489], ["Ge", "4i", 0.4007, 0, 0.924], ["Ge", "4i", 0.4749, 0, 0.7719]], "relaxed_in": "r²SCAN", "starting_structure": "a calculated one from the Alexandria database"}, "ground_state": {"method": "r²SCAN", "program": "dft", "energy_above_hull_meV_per_atom": 52, "magnetic_order": "none"}, "notes_on_the_results": {"notes": ["By Löwdin's projections, Ga's p orbital along the axis of Vzz holds 0.69 electrons, and the two across it 0.70 each on average. These counts move charge from anions to cations, so they compare only between sites with like neighbours, and to about 0.03 electron. In our tests an imbalance of under 0.2 electron followed the gradient poorly.", "At Sr1, Sr2, Sr3, Ge1, Ge2 and Ge3, a coarser mesh of k-points may change the gradient by up to a quarter, or by 0.04 × 10²¹ V/m² where it is small.", "Where the asymmetry is near 1, Vzz's sign and axis say little."]}, "run_times": {"this_property": ["r²SCAN single point with electric field gradients, 2 runs (14 atoms): 17 s (288 k-points) and 31 s (540 k-points) on 16 vCPUs (AMD EPYC).", "r²SCAN single point (14 atoms, 288 k-points): 28 s on 16 vCPUs (AMD EPYC).", "Together these used 20 vCPU-minutes."]}}